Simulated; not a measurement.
{"formula": "CaSO4", "space_group": "P6_422", "property": "infrared spectrum", "method": {"name": "r²SCAN, from the harmonic vibrations at Γ and the Born charges", "program": "dft", "known_error": "In our tests of r²SCAN on 200 measured infrared and Raman lines of 41 crystals, half of the frequencies were within 1.6% and nine in ten within 7%, soft ones worst, but no intensity was compared with a measurement."}, "notes": ["By symmetry, the optical modes are 3A1 + 8E2, seen in Raman spectra alone; 4A2, seen in infrared spectra alone; 9E1, seen in both Raman and infrared spectra; and 5B1 + 5B2, seen in neither.", "Only a few kinds of bond are examined in naming a mode's motion, so it may also stretch others.", "The lines are at their harmonic, transverse frequencies. Stability away from Γ wasn't calculated. Intensities are areas, averaged over directions and for a mole of the formula as it's written. A relative one has the largest as 100, and is null where symmetry forbids the line. Brackets give the direction of the field that is absorbed. Only the main shares of the kinetic energy are given.", "The remaining notes are on the crystal's structure and ground state.", "A real form can lie above another if it is made at high pressure or temperature. DFT can also misrank two forms, as r²SCAN puts rutile above anatase, and hcp Co above bcc.", "The gap in r²SCAN is typically 20 to 30% too narrow, by our tests."], "values": {"infrared_active_lines": 13, "strongest_line_cm-1": 1101, "its_intensity_km_per_mol": 1391, "total_intensity_km_per_mol": 3536, "highest_polar_longitudinal_frequency_cm-1": 1231, "lines": [{"frequency_cm-1": 42, "symmetry": "B1", "relative_intensity": null, "raman_active": false, "kinetic_energy": "O 56%, S 29%", "motion": "shifts SO₄ groups"}, {"frequency_cm-1": 115, "symmetry": "A2 (∥ c)", "relative_intensity": 0, "raman_active": false, "kinetic_energy": "O 100%", "motion": "turns SO₄ groups"}, {"frequency_cm-1": 123, "symmetry": "E1 (⊥ c)", "relative_intensity": 0, "raman_active": true, "kinetic_energy": "O 49%, Ca 29%, S 22%"}, {"frequency_cm-1": 124, "symmetry": "B2", "relative_intensity": null, "raman_active": false, "kinetic_energy": "O 67%, Ca 19%"}, {"frequency_cm-1": 130, "symmetry": "B1", "relative_intensity": null, "raman_active": false, "kinetic_energy": "O 55%, Ca 43%"}, {"frequency_cm-1": 142, "symmetry": "E2", "relative_intensity": null, "raman_active": true, "kinetic_energy": "Ca 44%, O 38%, S 18%"}, {"frequency_cm-1": 151, "symmetry": "E1 (⊥ c)", "relative_intensity": 0, "raman_active": true, "kinetic_energy": "O 98%", "motion": "turns SO₄ groups"}, {"frequency_cm-1": 169, "symmetry": "E1 (⊥ c)", "relative_intensity": 3, "raman_active": true, "kinetic_energy": "O 70%, Ca 21%"}, {"frequency_cm-1": 177, "symmetry": "E2", "relative_intensity": null, "raman_active": true, "kinetic_energy": "O 89%", "motion": "turns SO₄ groups"}, {"frequency_cm-1": 197, "symmetry": "B2", "relative_intensity": null, "raman_active": false, "kinetic_energy": "O 67%, Ca 20%"}, {"frequency_cm-1": 208, "symmetry": "A2 (∥ c)", "relative_intensity": 25, "raman_active": false, "kinetic_energy": "Ca 69%, O 26%"}, {"frequency_cm-1": 216, "symmetry": "E2", "relative_intensity": null, "raman_active": true, "kinetic_energy": "Ca 45%, O 43%"}, {"frequency_cm-1": 220, "symmetry": "B1", "relative_intensity": null, "raman_active": false, "kinetic_energy": "O 56%, Ca 42%"}, {"frequency_cm-1": 226, "symmetry": "E1 (⊥ c)", "relative_intensity": 2, "raman_active": true, "kinetic_energy": "Ca 59%, O 35%"}, {"frequency_cm-1": 256, "symmetry": "E1 (⊥ c)", "relative_intensity": 27, "raman_active": true, "kinetic_energy": "Ca 58%, O 34%"}, {"frequency_cm-1": 275, "symmetry": "B2", "relative_intensity": null, "raman_active": false, "kinetic_energy": "Ca 59%, O 31%"}, {"frequency_cm-1": 415, "symmetry": "E2", "relative_intensity": null, "raman_active": true, "kinetic_energy": "O 100%", "motion": "bends SO₄ groups"}, {"frequency_cm-1": 445, "symmetry": "A1", "relative_intensity": null, "raman_active": true, "kinetic_energy": "O 100%", "motion": "bends SO₄ groups"}, {"frequency_cm-1": 480, "symmetry": "A1", "relative_intensity": null, "raman_active": true, "kinetic_energy": "O 100%", "motion": "bends SO₄ groups"}, {"frequency_cm-1": 499, "symmetry": "E2", "relative_intensity": null, "raman_active": true, "kinetic_energy": "O 100%", "motion": "bends SO₄ groups"}, {"frequency_cm-1": 580, "symmetry": "E1 (⊥ c)", "relative_intensity": 7, "raman_active": true, "kinetic_energy": "O 77%, S 23%", "motion": "bends SO₄ groups"}, {"frequency_cm-1": 595, "symmetry": "B1", "relative_intensity": null, "raman_active": false, "kinetic_energy": "O 76%, S 24%", "motion": "bends SO₄ groups"}, {"frequency_cm-1": 609, "symmetry": "B2", "relative_intensity": null, "raman_active": false, "kinetic_energy": "O 80%, S 19%", "motion": "bends SO₄ groups"}, {"frequency_cm-1": 622, "symmetry": "E1 (⊥ c)", "relative_intensity": 0, "raman_active": true, "kinetic_energy": "O 77%, S 21%", "motion": "bends SO₄ groups"}, {"frequency_cm-1": 656, "symmetry": "A2 (∥ c)", "relative_intensity": 8, "raman_active": false, "kinetic_energy": "O 73%, S 26%", "motion": "bends SO₄ groups"}, {"frequency_cm-1": 666, "symmetry": "E2", "relative_intensity": null, "raman_active": true, "kinetic_energy": "O 74%, S 25%", "motion": "bends SO₄ groups"}, {"frequency_cm-1": 1012, "symmetry": "E2", "relative_intensity": null, "raman_active": true, "kinetic_energy": "O 100%", "motion": "stretches S–O symmetrically"}, {"frequency_cm-1": 1020, "symmetry": "A1", "relative_intensity": null, "raman_active": true, "kinetic_energy": "O 100%", "motion": "stretches S–O symmetrically"}, {"frequency_cm-1": 1097, "symmetry": "B1", "relative_intensity": null, "raman_active": false, "kinetic_energy": "O 57%, S 43%", "motion": "stretches S–O antisymmetrically"}, {"frequency_cm-1": 1101, "symmetry": "E1 (⊥ c)", "relative_intensity": 100, "raman_active": true, "kinetic_energy": "O 56%, S 44%", "motion": "stretches S–O antisymmetrically"}, {"frequency_cm-1": 1136, "symmetry": "A2 (∥ c)", "relative_intensity": 65, "raman_active": false, "kinetic_energy": "O 55%, S 45%", "motion": "stretches S–O antisymmetrically"}, {"frequency_cm-1": 1147, "symmetry": "E1 (⊥ c)", "relative_intensity": 16, "raman_active": true, "kinetic_energy": "O 57%, S 43%", "motion": "stretches S–O antisymmetrically"}, {"frequency_cm-1": 1156, "symmetry": "B2", "relative_intensity": null, "raman_active": false, "kinetic_energy": "O 55%, S 44%", "motion": "stretches S–O antisymmetrically"}, {"frequency_cm-1": 1172, "symmetry": "E2", "relative_intensity": null, "raman_active": true, "kinetic_energy": "O 56%, S 43%", "motion": "stretches S–O antisymmetrically"}]}, "structure": {"cell": {"a": 6.987, "c": 6.28}, "sites": [["Ca", "3c", 0.5, 0, 0], ["S", "3d", 0.5, 0, 0.5], ["O", "12k", 0.1363, 0.4472, 0.6917]], "relaxed_in": "r²SCAN", "starting_structure": "a measured one from the Crystallography Open Database"}, "ground_state": {"method": "r²SCAN", "program": "dft", "energy_above_hull_meV_per_atom": 13, "magnetic_order": "none"}, "notes_on_the_results": {"notes": ["The Born charges, as means over directions and each element's atoms, are 2.51 for Ca, 3.46 for S and −1.49 for O. A line's dipole needn't follow from the mean Born charges, since their principal values run from 1.89 to 2.93 for Ca and from −2.40 to −0.81 for O.", "The remaining notes are on the crystal's structure and ground state.", "The crystal's relaxation began in space group C222 with 18 atoms in the primitive cell, and ended within 0.03 Å of the higher symmetry of space group P6_422.", "The crystal lies 13 meV per atom above another structure of this formula, a measured one (COD 9017811) in space group Cmcm."]}, "run_times": {"this_property": ["r²SCAN DFPT Γ-point phonons, permittivity and Born charges with their ground state (18 atoms, 4×4×4 k-mesh, further k-points of its own for the field's response): 41 s on 16 vCPUs (AMD EPYC)."]}}